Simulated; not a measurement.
{"formula": "Gd2Ge2O7", "space_group": "P1", "property": "refractive index and optical absorption", "method": {"name": "r²SCAN by independent particles, moved to HSE06's gap, without excitons, local fields, phonons or spin–orbit coupling", "program": "dft", "known_error": "We have no test on magnets, and in our tests on 54 other crystals with direct gaps over 1.2 eV, it missed the refractive index measured below the gap by 3% on average."}, "notes": ["In a magnet one shift for all transitions is crude, and those within an ion's own shell, which colour many such crystals, are missing. r²SCAN misplaces the f levels of Gd, so the transitions from or to them are unreliable.", "The remaining notes are on the crystal's structure and ground state.", "A crystal with this formula and space group has been made, but this one began from another, predicted structure, and needn't have the same arrangement of atoms.", "The gap in r²SCAN is typically 20 to 30% too narrow, by our tests.", "r²SCAN can choose the wrong magnetic order, or give one to a crystal that really has none."], "caution": "The crystal's structure or ground state is in some doubt; see the notes after the results.", "values": {"refractive_index_at_long_wavelengths": 1.88, "electronic_permittivity": 3.53, "refractive_index_at_589_nm": 1.9, "refractive_index_at_589_nm_by_polarisation": {"at 34° from b": 1.89, "at 41° from c": 1.9, "at 40° from a": 1.92}, "birefringence_at_long_wavelengths": 0.033, "birefringence_at_589_nm": 0.034, "abbe_number": 48, "onset_of_direct_absorption_at_1_per_μm_eV": 5.7, "onset_above_band_gap_eV": 0.18, "onset_of_direct_absorption_at_10_per_μm_eV": 6.19, "direct_absorption_at_589_nm_per_μm": 0, "efficiency_of_an_ideal_solar_cell_0.5_μm_thick_by_direct_absorption_percent": 0.0}, "measured": ["Measured on Gd2Ge2O7 (phase not stated): refractive index 1.922."], "structure": {"cell": {"a": 6.749, "b": 6.846, "c": 6.899, "alpha": 64.54, "beta": 86.8, "gamma": 87.49}, "sites": [["Gd", "1a", 0, 0, 0], ["Gd", "1a", 0.0619, 0.5107, 0.4908], ["Gd", "1a", 0.3028, 0.9784, 0.4982], ["Gd", "1a", 0.5803, 0.4293, 0.8476], ["Ge", "1a", 0.1137, 0.4714, 0.9784], ["Ge", "1a", 0.4708, 0.8707, 0.0381], ["Ge", "1a", 0.5661, 0.4263, 0.353], ["Ge", "1a", 0.8062, 0.9903, 0.5044], ["O", "1a", 0.0229, 0.6132, 0.1231], ["O", "1a", 0.2539, 0.6055, 0.7328], ["O", "1a", 0.2586, 0.2361, 0.1087], ["O", "1a", 0.2902, 0.9591, 0.8509], ["O", "1a", 0.3412, 0.3245, 0.4805], ["O", "1a", 0.3596, 0.7835, 0.2957], ["O", "1a", 0.5656, 0.6052, 0.0761], ["O", "1a", 0.62, 0.8194, 0.6553], ["O", "1a", 0.6606, 0.054, 0.9663], ["O", "1a", 0.6686, 0.2043, 0.3033], ["O", "1a", 0.7151, 0.4824, 0.5148], ["O", "1a", 0.9253, 0.3816, 0.8667], ["O", "1a", 0.9734, 0.8768, 0.373], ["O", "1a", 0.978, 0.0956, 0.6153]], "relaxed_in": "r²SCAN", "starting_structure": "a calculated one from the Open Quantum Materials Database"}, "ground_state": {"method": "r²SCAN", "program": "dft", "energy_above_hull_meV_per_atom": 15, "magnetic_order": "ferrimagnetic", "kind_of_order_is_decided_in_this_method": false}, "notes_on_the_results": {"notes": ["Every transition is moved up by 1.14 eV, which makes the least direct gap 5.64 eV, as in HSE06. The band gap in HSE06 is 5.52 eV, and without a phonon or the flip of a spin nothing is absorbed between the two.", "The transition across r²SCAN's least direct gap, at Γ, is weak: its Kane energy 2|p|²/m is 0.69 eV, as a mean over polarisations. The first transition at that point whose mean Kane energy is 1 eV or more lies 0.07 eV higher.", "Some polarisation reaches 1 per μm at 5.66 eV, and at 5.78 eV all of them do, a spread of 0.11 eV. The first polarisation lies at 44° from b and the last at 21° from a, 82° apart.", "Up to 13 eV, the mean ε₂, smoothed by 0.1 eV, has peaks of 4.3 at 8.7 eV and 4.3 at 11.3 eV.", "The onsets share the error of HSE06's gap. In our tests on crystals other than halides to which it gave 4 to 6 eV, HSE06 missed 14 measured band gaps by 0.4 eV on average, nearly always too narrow, and 28 edges of absorption by as much, either way.", "The remaining notes are on the crystal's structure and ground state.", "The crystal lies 15 meV per atom above another structure of this formula, one from OQMD in space group P4_12_12.", "The magnetic order is undecided, since the lowest states are too close to rank with confidence. Its opposed Gd moments are equal, as in an antiferromagnet, and it counts as ferrimagnetic only because no symmetry relates their sites."]}, "run_times": {"this_property": ["HSE06 single point with band energies (22 atoms, 3×3×3 k-mesh, bands at 7 k-points, spin-polarised): 1.8 min on 16 vCPUs (AMD EPYC).", "r²SCAN single point with independent-particle optics, 2 runs (22 atoms, 180 k-points, spin-polarised): 3.6 min (1 k-point for the optics, 86 empty bands) and 24 min (112 empty bands, k·p interpolation between the k-points) on 16 vCPUs (AMD EPYC).", "Together these used 7.8 vCPU-hours."]}}